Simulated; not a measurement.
{"formula": "Rb3TeO4F", "space_group": "P-43m", "property": "band gap", "method": {"name": "HSE06, without phonons or spin–orbit coupling, but for the values that name the coupling", "program": "dft", "known_error": "In our tests on crystals other than halides to which it gave 4 to 6 eV, HSE06 missed 14 measured band gaps by 0.4 eV on average, nearly always too narrow, and 28 edges of absorption by as much, either way."}, "notes": ["The change that spin–orbit coupling makes to the gap is from HSE06 made self-consistent with it."], "values": {"band_gap_eV": 5.1, "gap_type": "direct", "valence_top_at": "Γ", "conduction_bottom_at": "Γ", "least_direct_gap_eV": 5.1, "band_gap_with_spin_orbit_eV": 5.08, "least_direct_gap_with_spin_orbit_eV": 5.08}, "structure": {"cell": {"a": 5.896}, "sites": [["Rb", "3c", 0, 0.5, 0.5], ["Te", "1a", 0, 0, 0], ["O", "4e", 0.1783, 0.1783, 0.1783], ["F", "1b", 0.5, 0.5, 0.5]], "relaxed_in": "r²SCAN", "starting_structure": "a calculated one, made by putting other elements into a structure from the Materials Project or the Crystallography Open Database and relaxing it with the learned potential PET-OMat"}, "ground_state": {"method": "r²SCAN", "program": "dft", "energy_above_hull_meV_per_atom": 18, "band_gap_eV": 3.72, "band_gap_with_spin_orbit_eV": 3.71, "magnetic_order": "none"}, "notes_on_the_results": {"notes": ["The valence bands are as high at X, to within 0.01 eV."]}, "run_times": {"this_property": ["HSE06 single point (9 atoms, 32 k-points): 15 s on 16 vCPUs (Intel Xeon).", "HSE06 single point with band energies (9 atoms, 3×3×3 k-mesh, bands at 1 k-point): 5 s on 16 vCPUs (AMD EPYC).", "HSE06+SOC single point with band energies (9 atoms, 3×3×3 k-mesh, bands at 1 k-point): 29 s on 16 vCPUs (AMD EPYC).", "Together these used 13 vCPU-minutes."]}}